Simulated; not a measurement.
{"formula": "ZnNiSnF6", "space_group": "P312", "property": "infrared spectrum", "method": {"name": "r²SCAN+U (U = 2.4 eV on Ni), from the harmonic vibrations at Γ and the Born charges, with those charges from Berry phases, and with the electronic permittivity in HSE06", "program": "dft", "known_error": "In our tests of r²SCAN on 200 measured infrared and Raman lines of 41 crystals, half of the frequencies were within 1.6% and nine in ten within 7%, soft ones worst, but no intensity was compared with a measurement; none of those tests was on a magnet."}, "notes": ["In our tests HSE06's electronic permittivity was 5% below the measured one in MnO, and 7 to 25% below PBEsol+U's in four oxides.", "By symmetry, the optical modes are 3A1, seen in Raman spectra alone; 5A2, seen in infrared spectra alone; and 8E, seen in both Raman and infrared spectra.", "Only a few kinds of bond are examined in naming a mode's motion, so it may also stretch others.", "The magnetic order has less symmetry than the atoms, and the modes are averaged over its domains, so any splitting that it causes is left out.", "The lines are at their harmonic, transverse frequencies. Stability away from Γ wasn't calculated. Intensities are areas, averaged over directions and for a mole of the formula as it's written. A relative one has the largest as 100, and is null where symmetry forbids the line. Brackets give the direction of the field that is absorbed. Only the main shares of the kinetic energy are given.", "The values leave out spin–orbit coupling.", "The remaining notes are on the crystal's structure and ground state.", "In our tests on five chlorides and bromides, the gap in r²SCAN with a U was up to 1.5 eV too narrow. We have tested no fluoride, whose gap may be several eV too narrow.", "r²SCAN+U can choose the wrong magnetic order, or give one to a crystal that really has none."], "structure": {"cell": {"a": 5.299, "c": 5.13}, "sites": [["Zn", "1a", 0, 0, 0], ["Ni", "1c", "1/3", "2/3", 0], ["Sn", "1f", "2/3", "1/3", 0.5], ["F", "6l", 0.0306, 0.3365, 0.7852]], "relaxed_in": "r²SCAN+U (U = 2.4 eV on Ni)", "starting_structure": "a calculated one from the Alexandria database"}, "values": {"infrared_active_lines": 13, "strongest_line_cm-1": 339, "its_intensity_km_per_mol": 799, "total_intensity_km_per_mol": 2779, "highest_polar_longitudinal_frequency_cm-1": 470, "lines": [{"frequency_cm-1": 85, "symmetry": "A2 (∥ c)", "relative_intensity": 6, "raman_active": false, "kinetic_energy": "F 64%, Sn 31%"}, {"frequency_cm-1": 93, "symmetry": "E (⊥ c)", "relative_intensity": 55, "raman_active": true, "kinetic_energy": "Sn 61%, F 27%"}, {"frequency_cm-1": 115, "symmetry": "A2 (∥ c)", "relative_intensity": 44, "raman_active": false, "kinetic_energy": "F 63%, Sn 17%, Ni 16%"}, {"frequency_cm-1": 130, "symmetry": "E (⊥ c)", "relative_intensity": 0, "raman_active": true, "kinetic_energy": "F 94%"}, {"frequency_cm-1": 133, "symmetry": "A2 (∥ c)", "relative_intensity": 6, "raman_active": false, "kinetic_energy": "Zn 53%, F 16%, Ni 16%"}, {"frequency_cm-1": 172, "symmetry": "E (⊥ c)", "relative_intensity": 0, "raman_active": true, "kinetic_energy": "F 96%"}, {"frequency_cm-1": 199, "symmetry": "E (⊥ c)", "relative_intensity": 56, "raman_active": true, "kinetic_energy": "F 64%, Zn 32%"}, {"frequency_cm-1": 203, "symmetry": "A1", "relative_intensity": null, "raman_active": true, "kinetic_energy": "F 100%"}, {"frequency_cm-1": 240, "symmetry": "E (⊥ c)", "relative_intensity": 0, "raman_active": true, "kinetic_energy": "F 38%, Ni 37%, Zn 25%"}, {"frequency_cm-1": 281, "symmetry": "E (⊥ c)", "relative_intensity": 6, "raman_active": true, "kinetic_energy": "F 96%", "motion": "stretches Ni–F"}, {"frequency_cm-1": 307, "symmetry": "A2 (∥ c)", "relative_intensity": 56, "raman_active": false, "kinetic_energy": "F 50%, Zn 25%, Ni 23%", "motion": "stretches Zn–F"}, {"frequency_cm-1": 339, "symmetry": "E (⊥ c)", "relative_intensity": 100, "raman_active": true, "kinetic_energy": "F 70%, Ni 20%", "motion": "stretches Zn–F and Ni–F"}, {"frequency_cm-1": 361, "symmetry": "A2 (∥ c)", "relative_intensity": 13, "raman_active": false, "kinetic_energy": "F 75%, Ni 24%", "motion": "stretches Ni–F"}, {"frequency_cm-1": 393, "symmetry": "E (⊥ c)", "relative_intensity": 6, "raman_active": true, "kinetic_energy": "F 82%", "motion": "stretches Ni–F"}, {"frequency_cm-1": 410, "symmetry": "A1", "relative_intensity": null, "raman_active": true, "kinetic_energy": "F 100%", "motion": "stretches Zn–F and Ni–F"}, {"frequency_cm-1": 443, "symmetry": "A1", "relative_intensity": null, "raman_active": true, "kinetic_energy": "F 100%"}]}, "ground_state": {"method": "r²SCAN+U", "program": "dft", "energy_above_hull_meV_per_atom": 50, "magnetic_order": "antiferromagnetic"}, "notes_on_the_results": {"notes": ["The Born charges, as means over directions and each element's atoms, are 2.39 for Zn, 2.18 for Ni, 3.27 for Sn and −1.31 for F. A line's dipole needn't follow from the mean Born charges, since their principal values run from −2.25 to −0.61 for F."]}, "run_times": {"this_property": ["r²SCAN+U finite-difference Γ-point phonons with their ground state (18 atoms, 36 k-points, spin-polarised): 3.2 min on 16 vCPUs (AMD EPYC).", "r²SCAN+U single point with Berry-phase polarisation (18 atoms, 45 k-points, spin-polarised): 21 s on 4 vCPUs (AMD EPYC).", "r²SCAN+U single point with Berry-phase polarisation, 27 runs (18 atoms, 45 k-points, spin-polarised): 15 to 21 s each on 16 vCPUs (AMD EPYC), summing to 7.8 min.", "HSE06 single point (18 atoms, 12 k-points, spin-polarised): 19 s on 16 vCPUs (AMD EPYC).", "HSE06 DFPT permittivity and Born charges with their ground state (18 atoms, 12 k-points, further k-points of its own for the field's response, spin-polarised): 3.8 min on 16 vCPUs (AMD EPYC).", "Together these used 4.1 vCPU-hours."]}}